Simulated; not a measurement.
{"formula": "Nb3Ru", "space_group": "Pm-3n", "property": "relaxed structure and formation energy", "method": {"name": "r²SCAN", "program": "dft", "known_error": "On alloys and other crystals with few anions or none in our tests, it missed measured formation enthalpies by 0.05 eV per atom and volumes by 1.5% on average."}, "notes": ["A learned potential took the relaxation's first steps, and DFT finished it. No distortion of lower symmetry was looked for, except any that an order of spins or orbitals brings, so the crystal may be unstable against one.", "The hull is built from a list of measured and predicted phases of these elements, in the same method. Most of those were relaxed by a learned potential and then loosely by DFT, which in a few left the potential's cell as it was.", "In our tests the cohesive energies of 22 transition metals missed by 0.4 eV per atom on average, and a compound carries its elements' errors in proportion.", "The states at the Fermi level are averaged over about 0.1 eV.", "The formation energy is relative to bcc Nb and hcp Ru."], "caution": "Some of these results are doubtful; see the notes after them.", "structure": {"cell": {"a": 5.142}, "sites": [["Nb", "6c", 0.25, 0, 0.5], ["Ru", "2a", 0, 0, 0]], "relaxed_in": "r²SCAN", "before_relaxation": {"source": "a calculated one from the Alexandria database", "space_group": "Pm-3n", "cell": {"a": 5.173}, "sites": [["Nb", "6c", 0.25, 0, 0.5], ["Ru", "2a", 0, 0, 0]]}}, "values": {"formation_energy_eV_per_atom": -0.238, "energy_above_hull_meV_per_atom": 9, "cohesive_energy_eV_per_atom": 6.64, "band_gap_eV": 0.0, "states_at_fermi_level_per_eV_per_atom": 0.75, "unenhanced_sommerfeld_coefficient_mJ_per_K2_per_mol_of_atoms": 1.77, "density_g_per_cm3": 9.28, "volume_Å3_per_atom": 16.99, "magnetic_order": "none", "dimensions_of_bonding": 3, "is_polar": false, "nearest_neighbours_Å": {"Nb–Nb": 2.57, "Nb–Ru": 2.87}, "neighbours": {"Nb": "10 Nb (2 at 2.57 and 8 at 3.15 Å) and 4 Ru at 2.87 Å", "Ru": "12 Nb at 2.87 Å [icosahedron]"}, "lowest_mixture_of_other_formulas": [{"formula": "Nb2Ru", "space_group": "P-3m1", "share_of_atoms": 0.5, "formation_energy_eV_per_atom": -0.275, "structure_is_from": "OQMD"}, {"formula": "Nb5Ru", "space_group": "Cmmm", "share_of_atoms": 0.5, "formation_energy_eV_per_atom": -0.174, "structure_is_from": "OQMD"}], "energy_above_that_mixture_meV_per_atom": -14}, "notes_on_the_results": {"notes": ["The crystal lies 9 meV per atom above another structure of this formula, one from OQMD in space group P4/mmm. That structure has a formation energy of −0.247 eV per atom and 16.7 Å³ per atom, and is listed with 4 atoms in its primitive cell. On its own mesh of k-points, that structure's gap is zero in r²SCAN.", "The relaxed crystal is itself among the listed phases, one built by analogy with a form of Nb₃Os.", "No lower state came from starting with parallel spins."]}, "run_times": {"relaxation_and_ground_state": ["The learned potential PET-MAD, first guess at the structure, which DFT may not use (8 atoms): 10 s on 4 vCPUs (AMD EPYC).", "r²SCAN single point, 5 runs (8 atoms): from 3 s (256 k-points, light settings) to 32 s (256 k-points, spin-polarised, light settings) on 4 vCPUs (AMD EPYC), summing to 85 s.", "r²SCAN relaxation (8 atoms, 250 k-points, 4 steps): 29 s on 4 vCPUs (AMD EPYC).", "r²SCAN single point with band energies (8 atoms, 500 k-points, bands at 78 k-points): 17 s on 4 vCPUs (AMD EPYC).", "Together these used 9.4 vCPU-minutes."]}}